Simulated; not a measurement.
{"series": "recombinative desorption, as the strain changes (reaction: Cl* + H* → HCl(g); crystal: Si; face: (001)-2×1; cover of the other sites: H; at the two atoms of one dimer (Si–Cl and Si–H))", "what_changes": "the strain", "about": "These values are gathered from the members' own records, and the series may have further members that aren't given here. A pair of members is compared in the methods that have both. The methods disagree on it if two put it in opposite orders, each by more than any stated margin, and it's otherwise too close to tell if one is within that margin. Signs are counted likewise. A percentage is null where the mean size is within the margin. Agreement between methods doesn't show that they're right.", "quantities": [{"quantity": "the barrier from the lowest earlier minimum on the surface to the saddle, in eV", "methods_and_checks": ["Plane-wave PAW DFT on slabs in the DFT code, with no zero-point terms. A learned potential proposed the structures, r²SCAN+rVV10 converged them, and any other method is a single point on those. This sort of step missed our check against measurements. Against 6 measured barriers to the desorption of H₂ from Si, Ge and diamond, and of HCl and HBr from Ge, with zero-point terms added and the lowest of our mechanisms for each, r²SCAN+rVV10 was off by 0.33 eV on average (15% of their mean size), and too high in 4. On the same structures the error was 0.34 eV (15%) in HSE06-D3(BJ), 0.43 eV (19%) in rev-vdW-DF2, 0.49 eV (21%) in RPBE. Of 8 differences over 0.3 eV between those cases, r²SCAN+rVV10 had the right sign in 8, and was off by 0.63 eV (39%) on average. Most of the references rest on desorption peaks with an assumed prefactor, and are uncertain by about 15%. The largest misses, on diamond, are each for one mechanism. RPBE has no dispersion term, so can put a state that dispersion binds, as it does a large adsorbed molecule, far too high. The methods' agreement is therefore also counted without it. A value “on a cluster” is a hybrid's on the slab, corrected to the named method on a cluster that is cut from it, and so isn't independent of that hybrid's."], "members": [{"member": "strained by −3.0% in its plane", "note": "Its own record lists a doubt. Its saddle is very loose, or another motion's.", "r²SCAN+rVV10": 2.78, "CCSD(T) on a cluster": 2.79, "HSE06-D3(BJ)": 2.7, "rev-vdW-DF2": 2.52, "RPBE": 2.48, "ωB97M-V": 2.8}, {"member": "strained by −1.5% in its plane", "note": "Its own record lists a doubt. Its saddle is very loose, or another motion's.", "r²SCAN+rVV10": 2.81, "CCSD(T) on a cluster": 2.82, "HSE06-D3(BJ)": 2.72, "rev-vdW-DF2": 2.56, "RPBE": 2.52, "ωB97M-V": 2.84}, {"member": "none", "note": "The path rises with no saddle."}, {"member": "strained by +1.5% in its plane", "note": "The path rises with no saddle."}, {"member": "strained by +3.0% in its plane", "note": "The path rises with no saddle."}], "agreement": {"margin": 0.03, "all methods but CCSD(T) on a cluster and RPBE": {"on_each_member's_sign": {"agree": 2, "disagree": 0}, "on_each_pair's_order": {"agree": 0, "disagree": 0, "too_close_to_tell": 1}}, "all methods": {"on_each_member's_sign": {"agree": 2, "disagree": 0}, "on_each_pair's_order": {"agree": 0, "disagree": 0, "too_close_to_tell": 1}}, "HSE06-D3(BJ) against r²SCAN+rVV10": {"on_each_member's_sign": {"agree": 2, "disagree": 0}, "on_each_pair's_order": {"agree": 0, "disagree": 0, "too_close_to_tell": 1}, "mean_difference": -0.085, "mean_absolute_difference_as_percent_of_the_mean_size": 3.0, "mean_absolute_difference_in_changes_between_members_as_percent_of_their_mean_size": 33.3}, "rev-vdW-DF2 against r²SCAN+rVV10": {"on_each_member's_sign": {"agree": 2, "disagree": 0}, "on_each_pair's_order": {"agree": 0, "disagree": 0, "too_close_to_tell": 1}, "mean_difference": -0.255, "mean_absolute_difference_as_percent_of_the_mean_size": 9.1, "mean_absolute_difference_in_changes_between_members_as_percent_of_their_mean_size": 33.3}, "ωB97M-V against r²SCAN+rVV10": {"on_each_member's_sign": {"agree": 2, "disagree": 0}, "on_each_pair's_order": {"agree": 0, "disagree": 0, "too_close_to_tell": 1}, "mean_difference": 0.025, "mean_absolute_difference_as_percent_of_the_mean_size": 0.9, "mean_absolute_difference_in_changes_between_members_as_percent_of_their_mean_size": 33.3}, "CCSD(T) on a cluster against r²SCAN+rVV10": {"on_each_member's_sign": {"agree": 2, "disagree": 0}, "on_each_pair's_order": {"agree": 0, "disagree": 0, "too_close_to_tell": 1}, "mean_difference": 0.01, "mean_absolute_difference_as_percent_of_the_mean_size": 0.4, "mean_absolute_difference_in_changes_between_members_as_percent_of_their_mean_size": 0.0}, "RPBE against r²SCAN+rVV10": {"on_each_member's_sign": {"agree": 2, "disagree": 0}, "on_each_pair's_order": {"agree": 0, "disagree": 0, "too_close_to_tell": 1}, "mean_difference": -0.295, "mean_absolute_difference_as_percent_of_the_mean_size": 10.6, "mean_absolute_difference_in_changes_between_members_as_percent_of_their_mean_size": 33.3}}}, {"quantity": "the largest rise on the whole way from the reactants to the products, any desorption included, in eV", "methods_and_checks": ["Plane-wave PAW DFT on slabs in the DFT code, with no zero-point terms. A learned potential proposed the structures, r²SCAN+rVV10 converged them, and any other method is a single point on those. This sort of step missed our check against measurements. Against 6 measured barriers to the desorption of H₂ from Si, Ge and diamond, and of HCl and HBr from Ge, with zero-point terms added and the lowest of our mechanisms for each, r²SCAN+rVV10 was off by 0.33 eV on average (15% of their mean size), and too high in 4. On the same structures the error was 0.34 eV (15%) in HSE06-D3(BJ), 0.43 eV (19%) in rev-vdW-DF2, 0.49 eV (21%) in RPBE. Of 8 differences over 0.3 eV between those cases, r²SCAN+rVV10 had the right sign in 8, and was off by 0.63 eV (39%) on average. Most of the references rest on desorption peaks with an assumed prefactor, and are uncertain by about 15%. The largest misses, on diamond, are each for one mechanism. RPBE has no dispersion term, so can put a state that dispersion binds, as it does a large adsorbed molecule, far too high. The methods' agreement is therefore also counted without it. A value “on a cluster” is a hybrid's on the slab, corrected to the named method on a cluster that is cut from it, and so isn't independent of that hybrid's."], "members": [{"member": "strained by −3.0% in its plane", "note": "Its own record lists a doubt.", "r²SCAN+rVV10": 3.05, "CCSD(T) on a cluster": 3.05, "HSE06-D3(BJ)": 3.02, "rev-vdW-DF2": 2.79, "RPBE": 2.49, "ωB97M-V": 3.14}, {"member": "strained by −1.5% in its plane", "note": "Its own record lists a doubt.", "r²SCAN+rVV10": 3.07, "CCSD(T) on a cluster": 3.06, "HSE06-D3(BJ)": 3.03, "rev-vdW-DF2": 2.81, "RPBE": 2.52, "ωB97M-V": 3.17}, {"member": "none", "note": "No saddle was found.", "r²SCAN+rVV10": 3.07, "CCSD(T) on a cluster": 2.99, "HSE06-D3(BJ)": 3.02, "rev-vdW-DF2": 2.82, "RPBE": 2.5, "ωB97M-V on a cluster": 3.12}, {"member": "strained by +1.5% in its plane", "note": "No saddle was found. Its own record lists a doubt. In one of its states a bare dimer is flat, and the methods disagree on what that costs.", "r²SCAN+rVV10": 3.06, "CCSD(T) on a cluster": 2.95, "HSE06-D3(BJ)": 3.0, "rev-vdW-DF2": 2.81, "RPBE": 2.52, "ωB97M-V on a cluster": 3.12}, {"member": "strained by +3.0% in its plane", "note": "No saddle was found.", "r²SCAN+rVV10": 3.02, "CCSD(T) on a cluster": 2.89, "HSE06-D3(BJ)": 2.95, "rev-vdW-DF2": 2.79, "RPBE": 2.51, "ωB97M-V on a cluster": 3.09}], "agreement": {"margin": 0.03, "all methods but CCSD(T) on a cluster and RPBE and ωB97M-V on a cluster": {"on_each_member's_sign": {"agree": 5, "disagree": 0}, "on_each_pair's_order": {"agree": 0, "disagree": 0, "too_close_to_tell": 10}}, "all methods": {"on_each_member's_sign": {"agree": 5, "disagree": 0}, "on_each_pair's_order": {"agree": 0, "disagree": 0, "too_close_to_tell": 10}}, "HSE06-D3(BJ) against r²SCAN+rVV10": {"on_each_member's_sign": {"agree": 5, "disagree": 0}, "on_each_pair's_order": {"agree": 3, "disagree": 0, "too_close_to_tell": 7}, "mean_difference": -0.05, "mean_absolute_difference_as_percent_of_the_mean_size": 1.6, "mean_absolute_difference_in_changes_between_members_as_percent_of_their_mean_size": null}, "rev-vdW-DF2 against r²SCAN+rVV10": {"on_each_member's_sign": {"agree": 5, "disagree": 0}, "on_each_pair's_order": {"agree": 0, "disagree": 0, "too_close_to_tell": 10}, "mean_difference": -0.25, "mean_absolute_difference_as_percent_of_the_mean_size": 8.2, "mean_absolute_difference_in_changes_between_members_as_percent_of_their_mean_size": null}, "ωB97M-V against r²SCAN+rVV10": {"on_each_member's_sign": {"agree": 2, "disagree": 0}, "on_each_pair's_order": {"agree": 0, "disagree": 0, "too_close_to_tell": 1}, "mean_difference": 0.095, "mean_absolute_difference_as_percent_of_the_mean_size": 3.1, "mean_absolute_difference_in_changes_between_members_as_percent_of_their_mean_size": null}, "CCSD(T) on a cluster against r²SCAN+rVV10": {"on_each_member's_sign": {"agree": 5, "disagree": 0}, "on_each_pair's_order": {"agree": 3, "disagree": 0, "too_close_to_tell": 7}, "mean_difference": -0.066, "mean_absolute_difference_as_percent_of_the_mean_size": 2.2, "mean_absolute_difference_in_changes_between_members_as_percent_of_their_mean_size": null}, "RPBE against r²SCAN+rVV10": {"on_each_member's_sign": {"agree": 5, "disagree": 0}, "on_each_pair's_order": {"agree": 0, "disagree": 0, "too_close_to_tell": 10}, "mean_difference": -0.546, "mean_absolute_difference_as_percent_of_the_mean_size": 17.9, "mean_absolute_difference_in_changes_between_members_as_percent_of_their_mean_size": null}, "ωB97M-V on a cluster against r²SCAN+rVV10": {"on_each_member's_sign": {"agree": 3, "disagree": 0}, "on_each_pair's_order": {"agree": 0, "disagree": 0, "too_close_to_tell": 3}, "mean_difference": 0.06, "mean_absolute_difference_as_percent_of_the_mean_size": 2.0, "mean_absolute_difference_in_changes_between_members_as_percent_of_their_mean_size": 40.0}}}, {"quantity": "the reaction energy, in eV", "methods_and_checks": ["Plane-wave PAW DFT on slabs in the DFT code, with no zero-point terms. A learned potential proposed the structures, r²SCAN+rVV10 converged them, and any other method is a single point on those. This sort of step missed our check against measurements. Against 6 measured barriers to the desorption of H₂ from Si, Ge and diamond, and of HCl and HBr from Ge, with zero-point terms added and the lowest of our mechanisms for each, r²SCAN+rVV10 was off by 0.33 eV on average (15% of their mean size), and too high in 4. On the same structures the error was 0.34 eV (15%) in HSE06-D3(BJ), 0.43 eV (19%) in rev-vdW-DF2, 0.49 eV (21%) in RPBE. Of 8 differences over 0.3 eV between those cases, r²SCAN+rVV10 had the right sign in 8, and was off by 0.63 eV (39%) on average. Most of the references rest on desorption peaks with an assumed prefactor, and are uncertain by about 15%. The largest misses, on diamond, are each for one mechanism. RPBE has no dispersion term, so can put a state that dispersion binds, as it does a large adsorbed molecule, far too high. The methods' agreement is therefore also counted without it. A value “on a cluster” is a hybrid's on the slab, corrected to the named method on a cluster that is cut from it, and so isn't independent of that hybrid's."], "members": [{"member": "strained by −3.0% in its plane", "note": "Its own record lists a doubt.", "r²SCAN+rVV10": 3.05, "CCSD(T) on a cluster": 3.05, "HSE06-D3(BJ)": 3.02, "rev-vdW-DF2": 2.79, "RPBE": 2.44, "ωB97M-V": 3.14}, {"member": "strained by −1.5% in its plane", "note": "Its own record lists a doubt.", "r²SCAN+rVV10": 3.07, "CCSD(T) on a cluster": 3.06, "HSE06-D3(BJ)": 3.03, "rev-vdW-DF2": 2.81, "RPBE": 2.48, "ωB97M-V": 3.17}, {"member": "none", "r²SCAN+rVV10": 3.07, "CCSD(T) on a cluster": 2.99, "HSE06-D3(BJ)": 3.02, "rev-vdW-DF2": 2.82, "RPBE": 2.5, "ωB97M-V on a cluster": 3.12}, {"member": "strained by +1.5% in its plane", "note": "Its own record lists a doubt. In one of its states a bare dimer is flat, and the methods disagree on what that costs.", "r²SCAN+rVV10": 3.06, "CCSD(T) on a cluster": 2.95, "HSE06-D3(BJ)": 3.0, "rev-vdW-DF2": 2.81, "RPBE": 2.52, "ωB97M-V on a cluster": 3.12}, {"member": "strained by +3.0% in its plane", "r²SCAN+rVV10": 3.02, "CCSD(T) on a cluster": 2.89, "HSE06-D3(BJ)": 2.95, "rev-vdW-DF2": 2.79, "RPBE": 2.51, "ωB97M-V on a cluster": 3.09}], "agreement": {"margin": 0.03, "all methods but CCSD(T) on a cluster and RPBE and ωB97M-V on a cluster": {"on_each_member's_sign": {"agree": 5, "disagree": 0}, "on_each_pair's_order": {"agree": 0, "disagree": 0, "too_close_to_tell": 10}}, "all methods": {"on_each_member's_sign": {"agree": 5, "disagree": 0}, "on_each_pair's_order": {"agree": 0, "disagree": 4, "too_close_to_tell": 6}}, "HSE06-D3(BJ) against r²SCAN+rVV10": {"on_each_member's_sign": {"agree": 5, "disagree": 0}, "on_each_pair's_order": {"agree": 3, "disagree": 0, "too_close_to_tell": 7}, "mean_difference": -0.05, "mean_absolute_difference_as_percent_of_the_mean_size": 1.6, "mean_absolute_difference_in_changes_between_members_as_percent_of_their_mean_size": null}, "rev-vdW-DF2 against r²SCAN+rVV10": {"on_each_member's_sign": {"agree": 5, "disagree": 0}, "on_each_pair's_order": {"agree": 0, "disagree": 0, "too_close_to_tell": 10}, "mean_difference": -0.25, "mean_absolute_difference_as_percent_of_the_mean_size": 8.2, "mean_absolute_difference_in_changes_between_members_as_percent_of_their_mean_size": null}, "ωB97M-V against r²SCAN+rVV10": {"on_each_member's_sign": {"agree": 2, "disagree": 0}, "on_each_pair's_order": {"agree": 0, "disagree": 0, "too_close_to_tell": 1}, "mean_difference": 0.095, "mean_absolute_difference_as_percent_of_the_mean_size": 3.1, "mean_absolute_difference_in_changes_between_members_as_percent_of_their_mean_size": null}, "CCSD(T) on a cluster against r²SCAN+rVV10": {"on_each_member's_sign": {"agree": 5, "disagree": 0}, "on_each_pair's_order": {"agree": 3, "disagree": 0, "too_close_to_tell": 7}, "mean_difference": -0.066, "mean_absolute_difference_as_percent_of_the_mean_size": 2.2, "mean_absolute_difference_in_changes_between_members_as_percent_of_their_mean_size": null}, "RPBE against r²SCAN+rVV10": {"on_each_member's_sign": {"agree": 5, "disagree": 0}, "on_each_pair's_order": {"agree": 0, "disagree": 0, "too_close_to_tell": 10}, "mean_difference": -0.564, "mean_absolute_difference_as_percent_of_the_mean_size": 18.5, "mean_absolute_difference_in_changes_between_members_as_percent_of_their_mean_size": null}, "ωB97M-V on a cluster against r²SCAN+rVV10": {"on_each_member's_sign": {"agree": 3, "disagree": 0}, "on_each_pair's_order": {"agree": 0, "disagree": 0, "too_close_to_tell": 3}, "mean_difference": 0.06, "mean_absolute_difference_as_percent_of_the_mean_size": 2.0, "mean_absolute_difference_in_changes_between_members_as_percent_of_their_mean_size": 40.0}}}]}